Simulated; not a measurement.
{"fragment": "cyclo[C(CH2CH3)(SiH2)CHCHCHCH]", "formula": "SiC7H11", "face": "CoSi₂(111)", "about": "Part of a network of reactions for the thermal atomic layer deposition of CoSi2 on itself. The slab was cut from the crystal at rev-vdW-DF2's lattice (a = 5.349 Å), and is 10.7 Å thick, with its lowest 50% of atoms held and Si outermost. In rev-vdW-DF2 it had the lowest surface energy of 18 endings of 9 low-index faces that aren't polar, each in its smallest cell, at chemical potentials midway between those of the film's equilibria with its two neighbouring solids. In rev-vdW-DF2's tests of this slab with Cl, CO and an adatom, a finer k-mesh than the energies' moved an energy of adsorption by up to 0.02 eV (1.6%), a wider cell (where the site was the same) by 0.01 eV (1.2%), and more held layers by 0.09 eV (7.5%), where the percentages are of those energies' mean size.", "method": "Plane-wave PAW DFT. rev-vdW-DF2 made the structures and vibrations, from starts that learned potentials proposed, and r²SCAN+rVV10, optB88-vdW and RPBE are single points on those structures. optB88-vdW is close kin to rev-vdW-DF2, so their agreement shows little, and RPBE has no dispersion, so it binds large fragments too weakly. A star marks what is adsorbed. Each fragment is alone in its cell on a clean face, where a film that grows is crowded and rough. Energies are electronic, with no zero-point energy unless they say so. The slab is Co36Si72, with its lowest 54 atoms held, in a cell of 1.12 nm² by 30 Å, with a dipole correction. Its k-mesh is 2×2 shifted for structures and 3×3 shifted for energies, which are extrapolated from a Gaussian smearing of 0.2 eV. Each energy had a search for lower electronic states. rev-vdW-DF2's also tested for a magnet, and the other methods have spin only where it found one. Free molecules and solids were relaxed in rev-vdW-DF2 too, in cells and meshes of their own, and each method has one cutoff for them and the slab. Atoms count as bonded within 1.22 times the sum of their covalent radii plus 0.1 Å, and hollows of different stacking aren't told apart. Wavenumbers are with the slab held still, so by the reduced mass the stretch of a bond to one of its atoms is too low, by up to about half where that atom is much the lighter.", "search": "The learned potential PET-MAD relaxed 112 starts, which were made by docking it at random sites. It then tried 96 changes to the lowest. Another learned potential relaxed 144 more starts. DFT relaxed 5 of the proposed structures.", "known_errors": ["Against 9 binding energies of H, O and small molecules on Ru, Rh and Ir, derived from measurements, the mean absolute error was 0.33 eV (29% of the mean size) in rev-vdW-DF2, 0.49 (43%) in r²SCAN+rVV10, 0.33 (29%) in optB88-vdW and 0.29 (25%) in RPBE. In rev-vdW-DF2, all of them were too strong. RPBE's error is mostly that of NH₃ and two alkanes, which it binds too weakly or not at all. In rev-vdW-DF2, 7 differences between them of over 0.2 eV (0.61 on average) were 25% off, and 100% had the right sign. So rev-vdW-DF2 missed our pass mark (0.2 eV and 25%, with differences under 50% off and 85% right in sign). Trends between faces are barely tested. No measured case had a halogen, a precursor or a large ligand, or was on Mo or a compound.", "A random 75 early fragments were searched again, about three times as hard and from another seed. In rev-vdW-DF2 that found a state over 0.1 eV lower (3% of a mean formation energy) in 6 of them, by at most 0.8 eV. The larger ones among them had had about 50 to 65 starts on PET-MAD, where later ones have 112."], "first_starts_that_became_something_else_on_PET-MAD": {"[CH3][CH2][C]12[CH][CH][CH][CH]1[SiH2]2*": 13, "cyclo[C(CH2CH3)CH(SiH2)CHCHCH]*": 4, "(EtCp)* + SiH2*": 1, "cyclo[C(CH2CH3)(SiH2)CHCCHCH]* + H*": 1}, "formation_energy_eV": {"reaction": "7 CH4(g) + SiH4(g) → cyclo[C(CH2CH3)(SiH2)CHCHCHCH]* + 10.5 H2(g)", "rev-vdW-DF2": 5.92, "r²SCAN+rVV10": 6.46, "optB88-vdW": 6.07, "RPBE": 8.42, "range": "2.50 eV, 37% of their mean size (0.54 eV without RPBE)", "signs": "agree"}, "in_rev-vdW-DF2": {"bonded": "Si to 1 Co and 2 Si; C to 1 Co and 1 Si (×2)", "bonds_to_the_slab_Å": {"Si9–Co(s)": [2.32], "Si9–Si(s)": [2.67, 2.8], "C12–Co(s)": [2.17], "C12–Si(s)": [2.19], "C14–Co(s)": [2.15], "C14–Si(s)": [2.32]}, "own_bonds_Å": {"C1–C5": 1.53, "C5–C8": 1.56, "C8–Si9": 2.0, "Si9–H10": 1.5, "Si9–H11": 1.51, "C8–C12": 1.56, "C12–C14": 1.5, "C14–C16": 1.48, "C8–C18": 1.49, "C16–C18": 1.35}, "bader_charge_e": -0.39, "bader_charges_e": {"C1": 0.03, "C5": 0.06, "C8": -0.52, "Si9": 1.88, "C12": -0.37, "C14": -0.26, "C16": -0.07, "C18": -0.03}, "work_function_eV": {"clean": 5.15, "with_it": 4.31}, "d_band_centre_of_the_bonded_atoms_when_clean_eV": -1.26, "largest_move_of_a_slab_atom_Å": 0.32, "wavenumbers_cm-1": "51 82 87 109 123 156 172 215 241 280 309 350 356 407 466 547 610 700 734 746 754 763 800 822 876 895 901 904 930 964 1000 1029 1044 1056 1105 1139 1209 1241 1277 1297 1328 1362 1422 1443 1450 1525 2050 2068 2923 2947 2961 2983 2990 3009 3016 3084 3104", "poses_and_their_eV_above_it_on_the_structures_mesh": [["Si to 1 Co and 2 Si; C to 1 Co and 1 Si (×2)", 0.0], ["Si to 1 Co and 2 Si; C to 1 Co and 1 Si (×2)", 0.02], ["Si to 1 Co and 1 Si; H to 1 Si; C to 1 Si (×2)", 0.04], ["Si to 1 Co and 1 Si; H to 1 Si; C to 1 Co; C to 1 Si", 0.18], ["Si to 1 Co and 2 Si; H to 1 Si; C to 1 Co; C to 1 Si", 0.2]], "structure_Å": "C1 0.00 0.00 4.68; H2 -0.27 0.92 4.14; H3 0.67 0.29 5.50; H4 -0.92 -0.42 5.11; C5 0.70 -1.01 3.77; H6 1.64 -0.59 3.38; H7 0.98 -1.90 4.36; C8 -0.15 -1.49 2.55; Si9 0.90 -2.99 1.76; H10 0.48 -4.15 2.61; H11 2.30 -2.66 2.21; C12 -0.50 -0.27 1.65; H13 0.05 0.64 1.90; C14 -1.99 -0.15 1.66; H15 -2.47 0.83 1.83; C16 -2.50 -1.28 2.47; H17 -3.55 -1.44 2.69; C18 -1.47 -2.03 2.94; H19 -1.59 -2.92 3.55; Co(s) 0.65 -3.20 -0.53; Si(s) 0.70 -1.01 -0.03; Si(s) 2.57 -4.36 -0.03; Co(s) -1.27 0.01 -0.36; Si(s) -3.25 -1.09 -0.05"}, "run_times": ["a search for a fragment's poses with the learned potential PET-MAD (127 atoms): 1,121 s on 16 vCPUs (AMD EPYC).", "relaxations with a learned potential, and not DFT (127 atoms): 36 s on one shared H100.", "rev-vdW-DF2 relaxation of a slab, 6 runs (108 to 127 atoms): 32 to 313 s each on 16 vCPUs (AMD EPYC, Intel Xeon).", "rev-vdW-DF2 single point on a slab, with a search for lower electronic states, 3 runs (108 to 127 atoms): 27 to 418 s each on 16 vCPUs (AMD EPYC).", "r²SCAN+rVV10 single point on a slab, with a search for lower electronic states, 2 runs (108 to 127 atoms): 159 to 240 s each on 16 vCPUs (AMD EPYC).", "optB88-vdW single point on a slab, with a search for lower electronic states, 2 runs (108 to 127 atoms): 43 to 84 s each on 16 vCPUs (AMD EPYC).", "RPBE single point on a slab, with a search for lower electronic states, 2 runs (108 to 127 atoms): 38 to 113 s each on 16 vCPUs (AMD EPYC, Intel Xeon).", "rev-vdW-DF2 force constants of an adsorbate by finite differences in the DFT code, 4 runs (127 atoms): 580 to 893 s each on 16 vCPUs (AMD EPYC, Intel Xeon)."]}